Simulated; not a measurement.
{"material": "amorphous ZnSnO₃", "defect": "O vacancy", "method": "These results are calculated by density functional theory, in the hybrid HSE06 unless a key names another functional. The film is modelled by 6 periodic cells, with no surface, which were chosen from 8 for a low energy and a wide gap. First the learned potential PET-MAD-S 1.6 quenched them from the melt at about 60 K/ps, with springs to keep hot anions from pairing. r²SCAN then aged each by keeping whichever of over 100 local disturbances lowered it, and r²SCAN+rVV10 relaxed it to zero stress. Plain r²SCAN then relaxed its atoms once more. Each site is a random O atom of a cell. The film only relaxes about the defect, and isn't melted or annealed with it. The search can move the defect by a bond or more, and to another place at each charge. Our plane-wave PAW DFT code relaxed each charge at fixed volume and spin, first in r²SCAN (500 eV) from distorted starts and from the neighbouring charges' structures, and then in HSE06 (450 eV) from the best of those, at the k-point (¼, ¼, ¼), with Γ too for the band edges. Spin–orbit coupling and zero-point motion are left out. Charged cells have Kumagai and Oba's correction, and vertical levels that of Gake et al., both in our own code, with the film's dielectric constants from perturbation theory in r²SCAN, at Γ in one to three of its cells.", "known_error": "In our tests, mostly on vacancies, H and main-group guests in oxides and nitrides, a site's thermodynamic level in HSE06 moved by 0.05 eV in VASP at the same structures (root mean square), by 0.2 in a cell four times as large, and by 0.2 with 60% more starts, which moved a mean of six sites by 0.1. Most hardly moved, and a few by 1 eV or more. Those starts moved HSE06's vertical levels by 0.4 eV, and formation energies in both HSE06 and r²SCAN by 0.2, apart from two sites in Si₃N₄. Where we compared them, HSE06's gaps of such cells lay from about 1.5 eV under measured ones (SiO₂ and AlN) to about 1 over (Nb₂O₅), so whether a level near an edge is in a real film's gap isn't settled.", "check_against_measurements": "In HSE06, eleven vertical levels in amorphous oxides were 0.9 eV from measured absorption, photoemission and detrapping energies (root mean square), which misses our bar of 0.6, though an absorption also has the attraction that these leave out. The error in a change was 1.2 eV, against 2.1 for predicting none. HSE06's thermodynamic levels in two silicate glasses failed against redox potentials in melts: under 80% of pairs were in order, and changes were worse than predicting none. A melt compensates each charge and these cells don't, and the errors follow the defect's charge, by about 1 eV for each unit.", "definitions": "A level is the Fermi level at which two relaxed charges are equal in energy, whatever barrier lies between them. A vertical level keeps the atoms of its first charge, and has no attraction between electron and hole. Each method's edges are its own highest filled and lowest empty levels of the same cell with nothing added. They can be tail states, and they and the film's own traps can lie on the miscoordinated atoms that a fast quench leaves. U is the level at which a charge gains an electron less that at which it loses one. It is given only at sites where every carrier is on or beside the defect, so its mean needn't be the difference of the mean levels. A carrier counts as spread if under about half of it lies in a sphere of 15 atoms' volume. So small a cell can't hold a shallow, hydrogen-like state. A state with no unpaired electron is spin-restricted. Each method has its own state of each charge, which is the lowest that it found, except that one with a spread carrier has to be 0.7 eV lower to count, and one with a carrier trapped elsewhere 0.5 eV. Charges that weren't tried can be lower, as the film itself can trap further carriers. A bond is any contact within 0.45 Å of the covalent radii's sum that no third atom bridges at over 80°. Formation energies have the Fermi level at the method's own valence edge, and exchange atoms with O₂ molecules. They leave out what the glass itself gained, where undoing the defect shows a gain. That as first relaxed is of the vacancy where it was made, with no search. An atom's spin or share is that in its Voronoi cell.", "charges_tried": ["+2", "+1", "0", "−1", "−2"], "site": "5 of 6", "place_angstrom": [0.06, 1.63, 1.02], "bonds_of_the_O_that_was_there_in_r2scan": "Zn at 1.91, Zn at 1.92, Zn at 1.96, Zn at 2.03 Å", "the_host_cells_atoms_by_number_of_bonds_in_r2scan": {"O": {"3": 44, "4": 19}, "Sn": {"5": 6, "6": 15}, "Zn": {"3": 1, "4": 15, "5": 5}}, "structure_before_relaxing_made_from_the_r2scan_host": {"lattice_angstrom": [[10.829, -0.054, -0.116], [-0.051, 10.991, 0.168], [-0.115, 0.17, 10.831]], "positions_angstrom": {"O1": [5.59, 1.34, 6.99], "O2": [10.02, 7.13, 3.83], "O3": [5.53, 1.42, 10.45], "O4": [0.97, 8.15, 5.74], "O5": [3.1, 6.61, 8.19], "O6": [7.96, 2.64, 5.92], "O7": [8.58, 5.85, 9.74], "O8": [3.0, 1.12, 8.79], "O9": [9.78, 3.94, 2.46], "O10": [4.75, 8.95, 3.37], "O11": [2.29, 5.01, 5.63], "O12": [2.45, 0.02, 1.31], "O13": [3.14, 5.42, 10.56], "O14": [0.18, 4.65, 10.52], "O15": [4.3, 9.68, 7.27], "O16": [6.32, 9.38, 0.71], "O17": [3.99, 10.98, 5.03], "O18": [1.65, 11.0, 6.86], "O19": [8.86, 8.48, 10.56], "O20": [10.04, 9.82, 4.89], "O21": [8.53, 11.06, 10.57], "O22": [6.7, 10.26, 5.08], "O23": [7.37, 0.75, 2.51], "O24": [5.36, 3.75, 1.13], "O25": [0.18, 2.15, 6.53], "O26": [10.34, 6.23, 1.42], "O27": [4.1, 4.98, 3.24], "O28": [10.47, 1.85, 9.08], "O29": [9.43, 8.11, 7.89], "O30": [7.02, 9.9, 8.58], "O31": [8.67, 6.55, 5.96], "O32": [-0.08, 9.27, 1.86], "O33": [9.08, 0.14, 7.23], "O34": [9.76, 4.13, 7.56], "O35": [1.73, 3.93, 8.41], "O36": [1.72, 7.09, 3.13], "O37": [7.68, 6.02, 1.39], "O38": [1.74, 1.89, 4.02], "O39": [0.34, 10.25, 9.75], "O40": [8.08, 3.14, 0.38], "O41": [8.03, 9.15, 2.89], "O42": [6.97, 3.7, 3.3], "O43": [9.81, 1.39, 3.95], "O44": [5.64, 7.29, 9.68], "O45": [4.26, 2.4, 3.42], "O46": [1.15, 7.55, 10.08], "O47": [1.65, 4.16, 2.46], "O48": [5.39, 4.43, 5.74], "O49": [2.81, 2.67, 11.07], "O50": [6.69, 6.54, 3.9], "O51": [7.55, 2.42, 8.59], "O52": [7.12, 5.17, 7.52], "O53": [5.1, 3.88, 8.73], "O54": [4.78, 6.73, 1.62], "O55": [3.26, 2.58, 6.41], "O56": [4.83, 0.5, 1.97], "O57": [1.57, 10.34, 3.98], "O58": [0.53, 6.11, 7.54], "O59": [10.59, 4.4, 4.78], "O60": [3.67, 9.74, 10.33], "O61": [3.77, 7.46, 5.21], "O62": [6.07, 7.85, 6.53], "Sn63": [9.12, 9.78, 8.98], "Sn64": [6.37, 3.23, 7.13], "Sn65": [3.69, 0.75, 10.75], "Sn66": [3.3, 4.15, 1.37], "Sn67": [0.3, 5.53, 3.24], "Sn68": [3.69, 3.75, 4.83], "Sn69": [9.11, 6.01, 7.84], "Sn70": [0.68, 4.13, 6.64], "Sn71": [3.1, 0.59, 3.19], "Sn72": [9.31, 4.73, 0.6], "Sn73": [6.05, 5.35, 2.4], "Sn74": [2.3, 6.93, 6.41], "Sn75": [0.51, 0.6, 5.14], "Sn76": [6.04, 2.21, 2.37], "Sn77": [6.69, 6.14, 5.83], "Sn78": [0.55, 8.67, 3.74], "Sn79": [3.68, 0.59, 6.79], "Sn80": [4.95, 9.14, 5.39], "Sn81": [1.51, 5.75, 9.39], "Sn82": [6.21, 10.0, 2.59], "Sn83": [9.23, 2.17, 7.5], "Zn84": [6.58, 10.94, 10.15], "Zn85": [8.8, 9.61, 1.2], "Zn86": [7.02, 11.01, 6.89], "Zn87": [3.4, 3.05, 8.45], "Zn88": [4.63, 5.74, 9.18], "Zn89": [8.48, 10.83, 4.2], "Zn90": [3.67, 7.14, 3.21], "Zn91": [6.38, 3.17, 10.1], "Zn92": [0.3, 2.49, 2.72], "Zn93": [9.81, 8.19, 5.99], "Zn94": [5.59, 8.6, 8.3], "Zn95": [10.76, 7.73, 0.39], "Zn96": [8.34, 7.21, 2.96], "Zn97": [9.13, 1.87, 10.69], "Zn98": [0.98, 0.76, 8.34], "Zn99": [8.88, 3.23, 4.21], "Zn100": [0.57, 10.82, 0.89], "Zn101": [7.39, 7.23, 10.49], "Zn102": [1.99, 9.17, 9.72], "Zn103": [4.83, 8.13, 0.33], "Zn104": [0.9, 2.86, 10.41]}}, "gap_in_hse06_ev": 2.44, "gap_in_r2scan_ev": 1.25, "levels": [{"charges": "+2/+1", "above_valence_edge_in_hse06_ev": null, "below_conduction_edge_in_hse06_ev": null, "notes_on_hse06": ["Here there is no value, as a carrier is spread over the cell at charge +1."]}, {"charges": "+1/0", "above_valence_edge_in_hse06_ev": null, "below_conduction_edge_in_hse06_ev": null, "notes_on_hse06": ["Here there is no value, as a carrier is spread over the cell at charge +1."]}, {"charges": "0/−1", "above_valence_edge_in_hse06_ev": null, "below_conduction_edge_in_hse06_ev": null, "notes_on_hse06": ["Here there is no value, as a carrier is spread over the cell at charge −1."]}, {"charges": "−1/−2", "above_valence_edge_in_hse06_ev": null, "below_conduction_edge_in_hse06_ev": null, "notes_on_hse06": ["Here there is no value, as a carrier is spread over the cell at charge −1 and −2."]}, {"charges": "+2/0", "above_valence_edge_in_hse06_ev": 2.58, "below_conduction_edge_in_hse06_ev": -0.14, "above_valence_edge_in_r2scan_ev": 1.63, "notes_on_hse06": ["Here it lies above the conduction edge, so charge 0 is at best metastable."]}], "vertical_levels": [{"from_charge": "0", "to_charge": "+1", "above_valence_edge_in_hse06_ev": 0.63, "below_conduction_edge_in_hse06_ev": 1.81}], "neutral_formation_energy_as_first_relaxed_in_hse06_ev": 3.51, "neutral_formation_energy_as_first_relaxed_in_r2scan_ev": 3.69, "states_in_hse06": [{"charge": "+2", "unpaired_electrons": 0, "lowest_of_the_charges_tried_at_fermi_levels": "throughout the gap", "formation_energy_in_hse06_ev": -1.64, "formation_energy_in_r2scan_ev": 0.4, "correction_included_in_hse06_ev": 0.33, "O_atoms_that_moved_over_1.2_angstrom_and_may_have_moved_the_defect": 1, "unpaired_electrons_tried_in_either_method": [0], "starts": {"HSE06": 1, "r²SCAN": 10}, "largest_force_ev_per_angstrom": 0.023, "relaxed_positions_of_atoms_that_moved_over_0.15_angstrom": {"O12": [2.42, 0.18, 1.31], "O14": [0.08, 4.53, 10.41], "O15": [4.42, 9.75, 7.24], "O18": [1.74, 10.91, 6.78], "O23": [7.42, 0.86, 2.3], "O25": [0.22, 2.01, 6.84], "O26": [10.43, 6.11, 1.36], "O28": [10.64, 1.7, 11.83], "O39": [0.32, 10.46, 9.68], "O43": [9.79, 1.34, 4.12], "O47": [1.62, 4.1, 2.3], "O59": [10.66, 4.24, 4.76], "Sn83": [9.08, 2.18, 7.32], "Zn92": [0.23, 2.44, 2.89], "Zn97": [8.71, 1.68, 11.57], "Zn98": [1.08, 0.73, 8.22], "Zn104": [0.97, 3.0, 11.05]}}, {"charge": "+1", "unpaired_electrons": 1, "carriers": "some spread over the cell", "O_atoms_that_moved_over_1.2_angstrom_and_may_have_moved_the_defect": 1, "atoms_with_most_spin": [{"atom": "Sn76", "spin": 0.03, "from_where_the_vacancy_was_made_angstrom": 5.2, "bonds": "O at 1.98, O at 2.01, O at 2.07, O at 2.07, O at 2.11 Å"}], "other_minima": [{"uncorrected_energy_over_this_in_hse06_ev": 0.24, "unpaired_electrons": 1}], "unpaired_electrons_tried_in_either_method": [1], "starts": {"HSE06": 4, "r²SCAN": 25}, "largest_force_ev_per_angstrom": 0.011, "relaxed_positions_of_atoms_that_moved_over_0.15_angstrom": {"O14": [0.08, 4.54, 10.43], "O23": [7.44, 0.84, 2.3], "O25": [0.21, 2.01, 6.83], "O26": [10.43, 6.11, 1.36], "O28": [10.65, 1.71, 11.8], "O39": [0.31, 10.45, 9.67], "O59": [10.64, 4.26, 4.77], "Sn83": [9.08, 2.18, 7.35], "Zn97": [8.71, 1.68, 11.58], "Zn98": [1.08, 0.75, 8.22], "Zn104": [0.96, 2.96, 10.94]}}, {"charge": "0", "unpaired_electrons": 0, "carriers": "on or beside the defect", "formation_energy_in_hse06_ev": 3.51, "formation_energy_in_r2scan_ev": 3.67, "shortest_new_or_shortened_unbridged_contacts_between_the_films_cations": ["Zn97–Zn100 at 2.54 Å", "Zn92–Zn100 at 2.57 Å", "Zn92–Zn97 at 2.86 Å"], "other_minima": [{"uncorrected_energy_over_this_in_hse06_ev": 0.06, "unpaired_electrons": 0}, {"uncorrected_energy_over_this_in_hse06_ev": 0.77, "unpaired_electrons": 2, "carriers": "some away from the defect"}], "unpaired_electrons_tried_in_either_method": [0, 2], "starts": {"HSE06": 3, "r²SCAN": 33}, "largest_force_ev_per_angstrom": 0.008, "relaxed_positions_of_atoms_that_moved_over_0.15_angstrom": {"O39": [0.27, 10.18, 9.5], "O40": [8.25, 3.06, 0.33], "Zn92": [0.21, 2.41, 2.55], "Zn97": [9.41, 1.75, 10.97], "Zn100": [0.44, 11.17, 1.48], "Zn104": [1.02, 2.98, 10.15]}}, {"charge": "−1", "unpaired_electrons": 1, "carriers": "some spread over the cell", "shortest_new_or_shortened_unbridged_contacts_between_the_films_cations": ["Zn97–Zn100 at 2.53 Å", "Zn92–Zn100 at 2.57 Å", "Zn92–Zn97 at 2.86 Å"], "atoms_with_most_spin": [{"atom": "Sn68", "spin": 0.05, "from_where_the_vacancy_was_made_angstrom": 5.7, "bonds": "O at 2.00, O at 2.03, O at 2.03, O at 2.05, O at 2.06 Å"}], "other_minima": [{"uncorrected_energy_over_this_in_hse06_ev": 0.08, "unpaired_electrons": 1}], "unpaired_electrons_tried_in_either_method": [1], "starts": {"HSE06": 5, "r²SCAN": 32}, "largest_force_ev_per_angstrom": 0.019, "relaxed_positions_of_atoms_that_moved_over_0.15_angstrom": {"O39": [0.27, 10.19, 9.5], "O40": [8.26, 3.06, 0.33], "Zn92": [0.21, 2.42, 2.56], "Zn97": [9.42, 1.75, 10.98], "Zn100": [0.44, 11.18, 1.49], "Zn104": [1.01, 2.98, 10.15]}}, {"charge": "−2", "unpaired_electrons": 0, "carriers": "some spread over the cell", "shortest_new_or_shortened_unbridged_contacts_between_the_films_cations": ["Zn97–Zn100 at 2.51 Å", "Zn92–Zn100 at 2.55 Å", "Zn92–Zn97 at 2.85 Å"], "unpaired_electrons_tried_in_either_method": [0], "starts": {"HSE06": 1, "r²SCAN": 28}, "largest_force_ev_per_angstrom": 0.021, "relaxed_positions_of_atoms_that_moved_over_0.15_angstrom": {"O39": [0.27, 10.19, 9.48], "O40": [8.26, 3.06, 0.32], "Zn92": [0.21, 2.43, 2.56], "Zn97": [9.42, 1.75, 10.99], "Zn100": [0.43, 11.2, 1.5], "Zn104": [1.02, 2.98, 10.14]}}]}